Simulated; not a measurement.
{"formula": "Sr2Si5N8", "space_group": "Pmn2_1", "property": "relaxed structure and ground state", "method": {"name": "optB86b-vdW", "program": "VASP 6.6.1", "in_general": "The crystal is relaxed with density functional theory in VASP, a plane-wave PAW code, using optB86b-vdW, a nonlocal van der Waals functional, with spin. DFT starts from a learned potential's guess (PET-MAD or PET-OMat) where that lies near the starting structure, and from the starting structure too where the guess goes far. A few collinear magnetic orders are tried wherever a moment survives, and the relaxation keeps the starting symmetry unless such an order lowers it. All this is at 0 K, for perfectly ordered crystals, without zero-point energy, spin–orbit coupling or a Hubbard U. VASP gives the energies, forces and stresses, and our own optimiser moves the atoms and the cell, with the stress corrected for the finite cutoff."}, "structure": {"cell": {"a": 5.725, "b": 6.841, "c": 9.37}, "sites": [["Sr", "2a", 0, 0.1175, 0], ["Sr", "2a", 0, 0.1292, 0.3675], ["Si", "2a", 0, 0.5804, 0.9067], ["Si", "2a", 0, 0.5987, 0.4655], ["Si", "2a", 0, 0.9455, 0.6902], ["Si", "4b", 0.2478, 0.6672, 0.1846], ["N", "2a", 0, 0.4135, 0.594], ["N", "2a", 0, 0.5711, 0.0962], ["N", "2a", 0, 0.8115, 0.8473], ["N", "2a", 0, 0.8275, 0.5283], ["N", "4b", 0.2498, 0.086, 0.6958], ["N", "4b", 0.2493, 0.5556, 0.3565]], "relaxed_in": "optB86b-vdW", "starting_structure": "a calculated one from the Materials Project", "before_relaxation": {"space_group": "Pmn2_1", "cell": {"a": 5.708, "b": 6.839, "c": 9.331}, "sites": [["Sr", "2a", 0, 0.1175, 0], ["Sr", "2a", 0, 0.1288, 0.3683], ["Si", "2a", 0, 0.5801, 0.907], ["Si", "2a", 0, 0.5981, 0.4662], ["Si", "2a", 0, 0.9453, 0.6907], ["Si", "4b", 0.2483, 0.6672, 0.1852], ["N", "2a", 0, 0.4141, 0.5949], ["N", "2a", 0, 0.5747, 0.0964], ["N", "2a", 0, 0.8091, 0.8459], ["N", "2a", 0, 0.8251, 0.5301], ["N", "4b", 0.247, 0.0873, 0.6963], ["N", "4b", 0.2494, 0.5559, 0.3571]]}}, "values": {"volume_Å3_per_atom": 12.23, "density_g_per_cm3": 3.87, "formation_energy_eV_per_atom": -1.335, "band_gap_eV": 3.2, "least_direct_gap_eV": 3.24, "magnetic_order": "none"}, "notes_on_the_results": {"notes": ["Relaxed Sr₂Si₅N₈: space group Pmn2_1, 30 atoms in the primitive cell, 12.23 Å³ per atom, 3.87 g/cm³", "Neighbours: Sr1 has 10 N at 2.54 to 3.23 Å and 1 Si at 3.13 Å [1 more N at 3.84 Å]. Sr2 has 8 N (6 at 2.56 to 2.90 and 2 at 3.25 Å) [2 more N at 3.41 Å]. Si1, Si2 and Si4 have 4 N at 1.67 to 1.78 Å [SiN₄ tetrahedron, angles 104 to 116°]. Si3 has 4 N (3 at 1.72 and 1 at 1.73 Å) [SiN₄ tetrahedron, angles 106 to 120°]. N1 has 3 Si (1 at 1.75 and 2 at 1.76 Å) and 1 Sr at 2.88 Å. N2 has 3 Si (2 at 1.77 and 1 at 1.78 Å) and 1 Sr at 3.23 Å. N3 and N4 have 2 Si at 1.67 to 1.73 Å (139 to 141° apart) and 3 Sr (1 at 2.54 to 2.56 and 2 at 2.90 Å). N5 has 2 Si at 1.69 and 1.72 Å (124° apart) and 3 Sr (1 at 2.61, 1 at 2.71 and 1 at 3.20 Å). N6 has 3 Si (1 at 1.77 and 2 at 1.78 Å) and 2 Sr at 2.98 and 3.25 Å. The shortest Si–Si distance is 2.84 Å and Sr–Sr 3.44 Å.", "Formation energy: −1.335 eV per atom, from fcc Sr (space group Fm-3m), Si (space group Fd-3m) and N₂ molecules.", "Magnetism: no moments survive from a start with parallel spins.", "Band gap (optB86b-vdW): 3.20 eV, indirect, from a point near k = (0.01, 0.21, 0.02) to Γ. At their nearest, the two edges' k-points lie 0.19 Å⁻¹ apart. The least direct gap is 3.24 eV, at Γ. Here k is in the reciprocal axes of the conventional cell."]}, "run_times": {"this_calculation": ["VASP, optB86b-vdW single point, 2 runs (30 atoms): 1.8 min (18 k-points, spin-polarised, light settings) and 2.2 min (72 k-points) on 32 vCPUs (Intel Xeon).", "The learned potential PET-OMat, finite-difference Hessian to precondition DFT's relaxation (30 atoms): 19 s on 4 vCPUs (AMD EPYC).", "VASP, optB86b-vdW relaxation (30 atoms, 18 k-points, 3 steps): 3.0 min on 32 vCPUs (Intel Xeon).", "VASP, optB86b-vdW single point with band energies (30 atoms, 36 k-points, bands at 101 k-points): 5.9 min on 32 vCPUs (AMD EPYC).", "Together these used 6.9 vCPU-hours."]}}